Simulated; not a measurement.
{"formula": "Ca3LaP2N", "space_group": "Immm", "property": "band gap", "method": {"name": "HSE06, without phonons or spin–orbit coupling, but for the values that name the coupling", "program": "dft", "known_error": "In our tests on 150 semiconductors to which it gave 1 to 4 eV, HSE06 missed the measured gap by 0.3 eV on average, and was up to about 1 eV too narrow in ionic ones."}, "notes": ["Coordinates of k are in the reciprocal axes of the conventional cell."], "structure": {"cell": {"a": 4.659, "b": 4.799, "c": 14.994}, "sites": [["Ca", "2a", 0, 0, 0], ["Ca", "4j", 0.5, 0, 0.1734], ["La", "2c", 0.5, 0.5, 0], ["P", "4j", 0.5, 0, 0.3631], ["N", "2b", 0, 0.5, 0.5]], "relaxed_in": "r²SCAN", "starting_structure": "a calculated one from the Alexandria database"}, "values": {"band_gap_eV": 1.43, "gap_type": "indirect", "valence_top_at": "Γ", "conduction_bottom_at": "zone-boundary point k = (0, 0, 1)", "least_direct_gap_eV": 1.5, "least_direct_gap_at": "zone-boundary point k = (0, 0, 1)", "band_gap_with_spin_orbit_eV": 1.43}, "ground_state": {"method": "r²SCAN", "program": "dft", "energy_above_hull_meV_per_atom": 60, "band_gap_eV": 0.9, "magnetic_order": "none"}, "notes_on_the_results": {"notes": ["Spin–orbit coupling doesn't change the gap in r²SCAN on this structure, and so is taken not to change HSE06's."]}, "run_times": {"this_property": ["HSE06 single point with band energies (7 atoms, 128 k-points, bands at 2 k-points): 17 s on 16 vCPUs (AMD EPYC).", "r²SCAN+SOC single point with band energies (7 atoms, 120 k-points, with a search for the band edges over many further k-points): 9 s on 16 vCPUs (AMD EPYC).", "Together these used 6.9 vCPU-minutes.", "Of these, the runs added for a study of the band edges with spin–orbit coupling (methods run: r²SCAN+SOC) used 2.4 vCPU-minutes.", "A calculation may also rest on runs that weren't added for it."]}}